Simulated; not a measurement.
{"material": "amorphous Ti₈₉Ta₁₁ oxide", "nominal_atomic_percent": {"O": 67.27, "Ta": 3.6, "Ti": 29.13}, "how_its_cells_were_made": "The learned potential PET-MAD-S 1.6 cooled 6 melts of about 100 atoms (starting temperature 2800 to 3400 K) at 62 to 74 K/ps, with its pressure corrected to DFT's, to 45% of their starting temperature, and then to 300 K in a few ps. VASP, in r²SCAN+rVV10 without spin, then relaxed each glass's atoms and volume at 0 K. Springs kept the hot anions from pairing. So fast a quench leaves more disorder than a real glass has, and the composition may really crystallise or unmix.", "cell": "Number 4 of 6. One cell's values scatter about the glass's.", "atoms_in_the_cell": {"O": 65, "Ta": 2, "Ti": 30}, "structure": {"method": "A learned potential's quench, last relaxed in r²SCAN+rVV10 by our DFT code.", "cubic_cell_side_angstrom": 10.4, "positions_angstrom": {"O": [[8.79, 4.89, 9.59], [10.34, 3.59, 7.71], [5.19, 5.09, 3.86], [5.63, 1.58, 7.43], [8.11, 9.19, 0.02], [7.54, 4.18, 2.62], [8.39, 6.59, 4.04], [9.8, 6.22, 6.62], [6.28, 7.72, 3.67], [6.4, 2.49, 4.33], [7.37, 4.72, 5.5], [8.77, 1.03, 9.1], [5.88, 1.83, 1.99], [8.51, 6.79, 1.12], [6.06, 4.2, 7.58], [1.17, 2.4, 2.48], [2.97, 6.3, 0.34], [3.49, 0.3, 8.7], [7.21, 10.26, 4.49], [10.25, 1.44, 5.88], [2.97, 3.96, 8.09], [3.12, 7.27, 8.25], [9.32, 2.97, 0.8], [4.55, 3.61, 5.91], [9.68, 9.07, 5.24], [4.49, 4.12, 1.37], [0.85, 5.67, 8.98], [4.98, 5.51, 9.15], [3.86, 2.7, 3.38], [7.52, 9.45, 7.77], [9.34, 1.5, 3.21], [3.03, 5.68, 5.86], [0.4, 0.15, 0.6], [1.82, 8.53, 6.21], [3.0, 7.55, 2.58], [6.67, 5.23, 0.54], [4.22, 9.32, 0.5], [3.07, 1.49, 0.71], [5.3, 6.53, 6.48], [5.42, 7.35, 1.36], [4.05, 8.28, 4.7], [2.03, 2.91, 4.95], [0.8, 6.68, 4.11], [5.66, 8.13, 9.24], [7.35, 7.77, 5.9], [1.39, 0.33, 4.16], [2.02, 9.0, 9.64], [9.95, 3.97, 4.6], [0.04, 10.22, 7.67], [1.81, 3.82, 0.29], [6.81, 2.97, 9.67], [4.63, 9.03, 7.14], [10.32, 5.21, 2.05], [1.11, 1.83, 8.95], [2.47, 4.82, 2.93], [6.03, 0.38, 10.07], [7.99, 2.32, 7.1], [0.79, 7.46, 1.03], [9.07, 8.95, 2.59], [6.13, 9.73, 2.12], [4.71, 0.7, 5.13], [2.57, 0.78, 6.27], [4.04, 0.05, 2.92], [7.53, 6.48, 8.24], [9.9, 7.86, 9.14]], "Ta": [[8.16, 8.65, 4.22], [8.73, 4.78, 1.25]], "Ti": [[10.12, 1.61, 1.62], [9.81, 5.76, 4.85], [4.33, 4.92, 7.33], [6.65, 3.16, 6.12], [5.83, 3.6, 2.8], [0.21, 2.35, 4.3], [4.69, 0.65, 1.09], [4.25, 0.47, 6.96], [0.76, 9.97, 5.86], [1.54, 6.42, 2.49], [4.54, 8.43, 2.91], [2.7, 3.35, 1.72], [6.47, 7.8, 7.46], [3.32, 4.22, 4.64], [6.92, 1.47, 8.81], [1.73, 7.12, 9.74], [3.88, 8.86, 9.01], [9.82, 1.87, 7.63], [6.88, 4.8, 9.19], [9.49, 6.21, 8.37], [2.96, 1.2, 4.42], [6.29, 8.86, 0.47], [5.9, 0.77, 3.67], [3.35, 7.58, 6.17], [1.4, 3.77, 8.86], [9.46, 8.22, 0.98], [4.8, 5.79, 0.54], [9.01, 9.58, 8.69], [6.47, 6.21, 4.81], [1.88, 0.49, 9.93]]}}, "density": {"method": "The volume that VASP's r²SCAN+rVV10 gave after the learned potential's quench.", "known_error": "It was 4% from the measured density (root mean square) in 45 oxide glasses and dense films.", "g_per_cm3": 4.19}, "thermal_conductivity": {"method": "Calculated by the harmonic theory of Allen and Feldman, in r²SCAN+rVV10 without spin, by our plane-wave PAW DFT code. That relaxed the cell's atoms again at its volume, to 0.003 eV/Å, and found its force constants by perturbation theory, at 500 eV and Γ. They were interpolated to 4×4×4 wavevectors, with the long-ranged forces of the Born charges. A mode's diffusivity sums its couplings to the others by the heat flux, and we gave that sum's delta function a Gaussian's standard deviation of 1.3 meV, which is four spacings of the lower half of the modes. The modes have Bose–Einstein statistics, and the structure is frozen at every temperature. Anharmonicity, the long free paths of sound waves, any electrons' heat and a film's interfaces are left out.", "known_error": "It usually reads low, and it failed its check on films. For about 55 bulk oxide glasses at room temperature, it gave a median 0.8 of the measured value, and 0.65 to 1.1 for eight in ten. About a quarter of those were measured as diffusivities, which we multiplied by our own heat capacities. For 19 oxide and nitride films the median was 0.8 too, but that range was 0.5 to 1.6, and it predicted the changes between one laboratory's films no better than assuming none. In–Zn and In–Ga–Zn oxides read 0.45 to 0.75, and no oxide of Hf or Zr could be checked. Other temperatures are nearly unchecked, and the cold values can be much lower still, as Si₃N₄'s was at 100 K.", "at_300_k_w_per_m_k": 1.12, "along_x_y_and_z_at_300_k_w_per_m_k": [1.09, 1.12, 1.14], "by_temperature_w_per_m_k": {"100 K": 0.489, "150 K": 0.728, "200 K": 0.902, "250 K": 1.03, "300 K": 1.12, "400 K": 1.23, "500 K": 1.3, "600 K": 1.34}}, "dielectric_response": {"method": "Perturbation theory in r²SCAN+rVV10 by our DFT code, on a shifted 2×2×2 mesh, with the ions' part from the harmonic modes at Γ. One soft mode can dominate that part in a cell.", "known_error": "These weren't themselves checked against measurements. In 356 oxide cells both constants were a median 2% above those of a method in VASP, whose static constant erred by about 25% against measured oxides. That one was 1.6 to 1.8 times too high for five of nine films with much La or Zr, and only 0.4 to 0.6 of the four highest measured constants, those of Nb₂O₅, SrTa₂O₆, LaLuO₃ and a bismuth borate.", "electronic_dielectric_constant": 5.51, "static_dielectric_constant": 30.6, "mean_born_charges_e": {"O": -2.68, "Ta": 7.14, "Ti": 5.34}}, "run_times": ["r²SCAN+rVV10 relaxation, perturbation theory with a field and Allen–Feldman sums in our DFT code (97 atoms): 537 s on 16 vCPUs (AMD EPYC)."]}